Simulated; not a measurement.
{"formula": "Pd8Sb2P", "space_group": "C2/m", "property": "relaxed structure and formation energy", "method": {"name": "r²SCAN", "program": "dft", "known_error": "On compounds other than oxides and halides in our tests, it missed measured formation enthalpies by 0.06 eV per atom and volumes by 1.6% on average. Its competing phases and elements may have used any of our builds. Put on one zero, their energies agreed within 0.13 meV per atom in nine of ten, but about one magnetic run in fifty ended in another state."}, "notes": ["A learned potential took the relaxation's first steps, and DFT finished it. No distortion of lower symmetry was looked for, except any that an order of spins or orbitals brings, so the crystal may be unstable against one.", "The values with spin–orbit coupling rest on a further run, with no atom moved. All the others leave it out.", "The hull is built from a list of measured and predicted phases of these elements, in the same method. Most of those were relaxed by a learned potential and then loosely by DFT, which in a few left the potential's cell as it was.", "In our tests the cohesive energies of 22 transition metals missed by 0.4 eV per atom on average, and a compound carries its elements' errors in proportion.", "The states at the Fermi level are averaged over about 0.1 eV.", "A label such as Pd1 counts that element's sites, in the structure's order.", "Our list of phases has no other structure of this formula, so none was compared."], "structure": {"cell": {"a": 14.677, "b": 4.411, "c": 5.85, "beta": 110.58}, "sites": [["Pd", "4i", 0.1035, 0, 0.4027], ["Pd", "4i", 0.1462, 0, 0.9278], ["Pd", "4i", 0.3024, 0, 0.7469], ["Pd", "4i", 0.4861, 0, 0.2191], ["Sb", "4i", 0.3226, 0, 0.3146], ["P", "2a", 0, 0, 0]], "relaxed_in": "r²SCAN", "before_relaxation": {"source": "a calculated one from the Alexandria database", "space_group": "C2/m", "cell": {"a": 14.823, "b": 4.444, "c": 5.871, "beta": 110.44}, "sites": [["Pd", "4i", 0.1047, 0, 0.4031], ["Pd", "4i", 0.1457, 0, 0.9273], ["Pd", "4i", 0.3024, 0, 0.7475], ["Pd", "4i", 0.4862, 0, 0.2206], ["Sb", "4i", 0.3219, 0, 0.313], ["P", "2a", 0, 0, 0]]}}, "values": {"formation_energy_eV_per_atom": -0.436, "energy_above_hull_meV_per_atom": 36, "cohesive_energy_eV_per_atom": 4.19, "band_gap_eV": 0.0, "states_at_fermi_level_per_eV_per_atom": 0.38, "unenhanced_sommerfeld_coefficient_mJ_per_K2_per_mol_of_atoms": 0.9, "density_g_per_cm3": 10.55, "volume_Å3_per_atom": 16.11, "magnetic_order": "none", "formation_energy_with_spin_orbit_eV_per_atom": -0.428, "band_gap_with_spin_orbit_eV": 0.0, "states_at_fermi_level_with_spin_orbit_per_eV_per_atom": 0.38, "dimensions_of_bonding": 3, "is_polar": false, "nearest_neighbours_Å": {"Pd–P": 2.31, "Pd–Sb": 2.65}, "neighbours": {"Pd1": "1 P at 2.31 Å, 2 Sb at 2.74 Å and 7 Pd at 2.77 to 3.06 Å", "Pd2": "1 P at 2.33 Å, 3 Sb (2 at 2.75 and 1 at 2.78 Å) and 7 Pd at 2.84 to 3.06 Å", "Pd3": "4 Sb (1 at 2.65, 2 at 2.81 and 1 at 3.23 Å) and 8 Pd at 2.84 to 3.11 Å", "Pd4": "2 P at 2.59 Å, 2 Sb at 2.65 and 3.15 Å and 8 Pd at 2.73 to 3.17 Å", "Sb": "11 Pd (9 at 2.65 to 2.81 and 2 at 3.15 to 3.23 Å)", "P": "8 Pd (2 at 2.31, 2 at 2.33 and 4 at 2.59 Å) [distorted PPd₈ cube]"}, "lowest_mixture_of_other_formulas": [{"formula": "Pd8Sb3", "space_group": "R-3c", "share_of_atoms": 0.5, "formation_energy_eV_per_atom": -0.45, "structure_is_from": "the Materials Project"}, {"formula": "Pd3P", "space_group": "Pnma", "share_of_atoms": 0.364, "formation_energy_eV_per_atom": -0.509, "structure_is_from": "the Materials Project"}, {"formula": "Pd2Sb", "space_group": "Cmc2_1", "share_of_atoms": 0.136, "formation_energy_eV_per_atom": -0.446, "structure_is_from": "the Materials Project"}], "energy_above_that_mixture_meV_per_atom": 36}, "notes_on_the_results": {"notes": ["The formation energy is relative to fcc Pd (ferromagnetic in r²SCAN, unlike the real metal; the moments lower that metal by about 10 meV per Pd atom), rhombohedral Sb and black P (measured enthalpies usually start from red P or else from white P, which lies higher).", "No lower state came from starting with parallel spins."]}, "run_times": {"relaxation_and_ground_state": ["The learned potential PET-MAD, first guess at the structure, which DFT may not use (11 atoms): 13 s on 4 vCPUs (AMD EPYC).", "r²SCAN single point, 2 runs (11 atoms): 14 s (200 k-points, light settings) and 19 s (48 k-points, spin-polarised) on 4 vCPUs (AMD EPYC).", "r²SCAN single point, 3 runs (11 atoms): from 9 s (200 k-points, spin-polarised, light settings) to 15 s (540 k-points) on 16 vCPUs (AMD EPYC), summing to 37 s.", "r²SCAN relaxation (11 atoms, 243 k-points, 6 steps): 17 s on 16 vCPUs (AMD EPYC).", "r²SCAN single point with band energies (11 atoms, 243 k-points, bands at 372 k-points): 21 s on 16 vCPUs (AMD EPYC).", "r²SCAN single point with density of states (11 atoms, 135 k-points, 1,080-point k-mesh for the density of states): 15 s on 16 vCPUs (AMD EPYC).", "r²SCAN+SOC single point with density of states (11 atoms, 135 k-points, 1,080-point k-mesh for the density of states): 60 s on 16 vCPUs (AMD EPYC).", "Together these used 43 vCPU-minutes."]}}